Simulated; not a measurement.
{"formula": "NpO2Cl2", "space_group": "Pnma", "property": "magnetic ground state among collinear orders", "method": {"name": "r²SCAN+U (U = 1 eV on Np)", "program": "dft", "known_error": "Our tests don't give its error for the magnetic order of a compound of Np or Pu, and it can choose the wrong order, or give one to a crystal that really has none."}, "notes": ["The moments are spins alone, and a site's is that within a sphere whose radius is about 0.4 of its atom's shortest bond.", "A label such as O1 counts that element's sites, in the structure's order.", "The values with spin–orbit coupling rest on a further run, with no atom moved and the spins started along c. All the others leave it out. A small change in an actinide's spin doesn't show that the coupling matters little.", "The moments on neptunium are the spins alone, without the orbital moment, which opposes the spin and is usually as large or larger. The real moments on neptunium, and their order, may be quite different, or they may vanish.", "With spin–orbit coupling a gap in r²SCAN+U is usually too narrow, so it needn't be nearer the real one than the gap without."], "caution": "Some of these results are doubtful; see the notes after them.", "structure": {"cell": {"a": 5.806, "b": 8.402, "c": 8.805}, "sites": [["Np", "4c", 0.0747, 0.25, 0.0724], ["O", "4c", 0.3038, 0.25, 0.9484], ["O", "4c", 0.3442, 0.25, 0.2926], ["Cl", "8d", 0.178, 0.5585, 0.1266]], "relaxed_in": "r²SCAN+U (U = 1 eV on Np)", "starting_structure": "a guess, made by putting other elements into another crystal's structure, and relaxing or resizing it with learned potentials"}, "values": {"magnetic_order": "antiferromagnetic", "kind_of_order_is_decided_in_this_method": true, "net_moment_μB_per_formula_unit": 0.0, "site_moments_μB": {"Np": [0.79, -0.79], "O1": [0.05, -0.05], "O2": [0.03, -0.03]}, "with_spin_orbit": {"sizes_of_spin_moments_μB": {"Np": 0.71}}, "without_it_on_the_same_k_points": {"sizes_of_spin_moments_μB": {"Np": 0.79}}, "list_of_orders": [{"order": "the ground state's order (spins opposed in all of the Np–Np pairs at 4.27 Å, all at 4.47 Å, all at 6.38 Å and none at 6.42 Å)", "energy_meV_per_magnetic_atom": -2.1}, {"order": "spins opposed in all of the Np–Np pairs at 4.27 Å, half at 4.47 Å, all at 6.38 Å and half at 6.42 Å", "energy_meV_per_magnetic_atom": -1.8}, {"order": "spins opposed in all of the Np–Np pairs at 4.27 Å, half at 4.47 Å, none at 6.38 Å and half at 6.42 Å", "energy_meV_per_magnetic_atom": -1.8}, {"order": "spins opposed in half of the Np–Np pairs at 4.27 Å, all at 4.47 Å, half at 6.38 Å and half at 6.42 Å", "energy_meV_per_magnetic_atom": -1.5}, {"order": "parallel spins", "energy_meV_per_magnetic_atom": 0}]}, "ground_state": {"method": "r²SCAN+U", "program": "dft", "energy_above_hull_meV_per_atom": 0}, "notes_on_the_results": {"notes": ["By their coarse meshes of k-points, the list's energies can be several meV off.", "Spins are opposed in all of the Np–Np pairs at 4.27 Å and in all at 4.47 Å. The spins form alternating (011) layers, 2.2 to 3.9 Å apart.", "This is the lowest state found from 13 collinear starts. The list's distances and energies, per Np, are from rougher runs with fewer k-points, on the structure relaxed from parallel spins. With the full k-points, and relaxed only where that promised a gain, this state lies 2.1 meV per Np below parallel spins. Relaxing this order promised next to no gain, so its structure is the one to which the parallel start relaxed. The list leaves out further states, from −1.2 up.", "The electrons with a U may settle in several states, and this is the lowest that a search found in this cell."]}}